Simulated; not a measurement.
{"formula": "Li4AgNp3Se8", "space_group": "R-3m", "property": "relaxed structure and formation energy", "method": {"name": "r²SCAN", "program": "dft", "known_error": "On compounds of Pa to Cm in our tests, with or without rVV10, it missed over 50 measured formation enthalpies by 0.07 to 0.08 eV per atom and 147 volumes by 2.2% on average."}, "notes": ["A learned potential took the relaxation's first steps, and DFT finished it. No distortion of lower symmetry was looked for, except any that an order of spins or orbitals brings, so the crystal may be unstable against one.", "The values with spin–orbit coupling rest on a further run, with no atom moved and the spins started along c. All the others leave it out. With Pa to Cm we haven't tested the coupling's effect on the formation energy against measurement, and it can differ much between functionals and between programs.", "The hull is built from a list of measured and predicted phases of these elements, in the same method. Most of those were relaxed by a learned potential and then loosely by DFT, which in a few left the potential's cell as it was.", "In our tests the cohesive energies of 22 transition metals missed by 0.4 eV per atom on average, and a compound carries its elements' errors in proportion.", "In our tests the cohesive energies of Th to Cm missed by up to 1 eV per atom.", "The states at the Fermi level are averaged over about 0.1 eV.", "A label such as Li1 counts that element's sites, in the structure's order.", "The formation energy is relative to bcc Li, fcc Ag, α-Np and trigonal Se.", "Our list of phases has no other structure of this formula, so none was compared.", "A partly filled 5f shell has several states in r²SCAN, and a calculation can end in one that is up to 0.1 eV per atom above the lowest, with another gap and another ranking of the magnetic orders.", "The moments on neptunium are the spins alone, without the orbital moment, which opposes the spin and is usually as large or larger. The real moments on neptunium, and their order, may be quite different, or they may vanish.", "Neptunium has no stable isotope, so this crystal is radioactive.", "r²SCAN puts the filled 5f levels of neptunium too high and the empty ones too low, which can close a gap, and then makes its magnetic order unreliable.", "r²SCAN can give a metal moments that are too large, or that the real one lacks, and can choose the wrong order."], "caution": "Some of these results are doubtful; see the notes after them.", "values": {"formation_energy_eV_per_atom": -1.466, "energy_above_hull_meV_per_atom": 24, "cohesive_energy_eV_per_atom": 4.12, "band_gap_eV": 0.0, "states_at_fermi_level_per_eV_per_atom": 0.23, "unenhanced_sommerfeld_coefficient_mJ_per_K2_per_mol_of_atoms": 0.54, "density_g_per_cm3": 6.56, "volume_Å3_per_atom": 23.38, "magnetic_order": "ferromagnetic", "kind_of_order_is_decided_in_this_method": false, "net_moment_μB_per_formula_unit": 10.0, "formation_energy_with_spin_orbit_eV_per_atom": -1.441, "band_gap_with_spin_orbit_eV": 0.0, "states_at_fermi_level_with_spin_orbit_per_eV_per_atom": 0.4, "dimensions_of_bonding": 3, "is_polar": false, "nearest_neighbours_Å": {"Li–Se": 2.82, "Np–Se": 2.86, "Ag–Se": 2.9}, "neighbours": {"Li1": "6 Se at 2.82 Å [LiSe₆ octahedron]", "Li2": "6 Se (2 at 2.82 and 4 at 2.86 Å) [LiSe₆ octahedron]", "Ag": "6 Se at 2.90 Å [AgSe₆ octahedron]", "Np": "6 Se (4 at 2.86 and 2 at 2.90 Å) [NpSe₆ octahedron]", "Se1": "3 Li at 2.82 Å and 3 Np at 2.90 Å", "Se2": "3 Li (1 at 2.82 and 2 at 2.86 Å), 2 Np at 2.86 Å and 1 Ag at 2.90 Å"}, "lowest_mixture_of_other_formulas": [{"formula": "Li2Se", "space_group": "Fm-3m", "share_of_atoms": 0.375, "formation_energy_eV_per_atom": -1.429, "structure_is_from": "the Materials Project"}, {"formula": "NpSe2", "space_group": "Pbcm", "share_of_atoms": 0.281, "formation_energy_eV_per_atom": -1.69, "structure_is_by_analogy": true}, {"formula": "Np3Se5", "space_group": "Pnma", "share_of_atoms": 0.25, "formation_energy_eV_per_atom": -1.865, "structure_is_from": "the Materials Project"}, {"formula": "Ag2Se", "space_group": "P2_12_12_1", "share_of_atoms": 0.094, "formation_energy_eV_per_atom": -0.132, "structure_is_from": "the Materials Project"}], "energy_above_that_mixture_meV_per_atom": 24}, "structure": {"cell": {"a": 8.162, "c": 19.453}, "sites": [["Li", "3a", 0, 0, 0], ["Li", "9e", 0.5, 0, 0], ["Ag", "3b", 0, 0, 0.5], ["Np", "9d", 0.5, 0, 0.5], ["Se", "6c", 0, 0, 0.2534], ["Se", "18h", 0.164, 0.836, 0.0823]], "relaxed_in": "r²SCAN", "before_relaxation": {"source": "a calculated one from the Alexandria database", "space_group": "R-3m", "cell": {"a": 8.099, "c": 19.397}, "sites": [["Li", "3a", 0, 0, 0], ["Li", "9e", 0.5, 0, 0], ["Ag", "3b", 0, 0, 0.5], ["Np", "9d", 0.5, 0, 0.5], ["Se", "6c", 0, 0, 0.2527], ["Se", "18h", 0.1632, 0.8368, 0.0823]]}}, "notes_on_the_results": {"notes": ["Opposed spins lay about as low or lower in the rougher runs, and that order may not have been relaxed in the structure by which parallel spins then gained, so the kind of order isn't decided.", "Through its 6 Se, Li1 shares edges with 6 Li and 6 Np, and corners with 6 Ag. Through its 6 Se, Li2 shares edges with 6 Li, 2 Ag and 4 Np, and corners with 6 Np. Through its 6 Se, Ag shares edges with 6 Li and 6 Np, and corners with 6 Li. Through its 6 Se, Np shares edges with 6 Li, 2 Ag and 4 Np, and corners with 6 Li.", "A distortion to a lower symmetry strains the crystal by up to 0.4% and shifts atoms by up to 0.06 Å, which is averaged out in the structure that is given. Before that averaging, 2/3 of Np has 6 Se (2 at 2.86, 2 at 2.88 and 2 at 2.91 Å) and 1/3 has 6 Se (4 at 2.83 and 2 at 2.88 Å)."]}, "run_times": {"relaxation_and_ground_state": ["The learned potential PET-OMat, first guess at the structure, which DFT may not use (16 atoms): 11 s on 4 vCPUs (AMD EPYC).", "r²SCAN single point (16 atoms, 3×3×3 k-mesh, spin-polarised): 72 s on 4 vCPUs (Intel Xeon).", "r²SCAN single point, 12 runs (spin-polarised): from 37 s (32 atoms, 64 k-points, light settings) to 15 min (32 atoms, 256 k-points) on 16 vCPUs (Intel Xeon), summing to 49 min.", "r²SCAN single point, 4 runs (spin-polarised): from 10 min (16 atoms, 676 k-points) to 33 min (32 atoms, 256 k-points) on 32 vCPUs (Intel Xeon), summing to 86 min.", "r²SCAN relaxation, with its SCF unconverged, 3 runs (spin-polarised): from 2.4 min (16 atoms, 5×5×5 k-mesh) to 49 min (32 atoms, 256 k-points) on 16 vCPUs (Intel Xeon), summing to 68 min.", "r²SCAN relaxation, 2 runs (spin-polarised): 28 min (16 atoms, 5×5×5 k-mesh, 6 steps) and 37 min (32 atoms, 64 k-points, 8 steps) on 16 vCPUs (Intel Xeon).", "r²SCAN relaxation, 3 runs (32 atoms, spin-polarised): from 62 min (256 k-points, 2 steps) to 81 min (64 k-points, 9 steps) on 32 vCPUs (Intel Xeon), summing to 3.5 h.", "r²SCAN single point, with its SCF unconverged, 2 runs (16 atoms, spin-polarised): 6.6 min (676 k-points) and 19 min (576 k-points) on 16 vCPUs (Intel Xeon).", "r²SCAN single point with band energies, with its SCF unconverged (16 atoms, 576 k-points, bands at 150 k-points, spin-polarised): 7.0 min on 16 vCPUs (AMD EPYC).", "r²SCAN single point with band energies, 3 runs (16 atoms, 576 k-points, spin-polarised): from 14 min (bands at 12 k-points) to 19 min (bands at 150 k-points) on 32 vCPUs (Intel Xeon), summing to 49 min.", "r²SCAN single point with density of states (16 atoms, 60 k-points, 480-point k-mesh for the density of states, spin-polarised): 4.3 min on 16 vCPUs (Intel Xeon).", "r²SCAN+SOC single point with density of states (16 atoms, 60 k-points, 480-point k-mesh for the density of states): 30 min on 16 vCPUs (Intel Xeon).", "Together these used 250 vCPU-hours."]}}